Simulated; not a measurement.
{"formula": "K2LaP2S7", "space_group": "P2_1/c", "property": "electric field gradients and quadrupole couplings", "method": {"name": "r²SCAN+rVV10", "program": "dft", "known_error": "In our tests on 74 crystals, 83 quadrupole couplings of various elements lay typically 10% from the measured ones, and within 25% four times in five, though small ones can be far off."}, "notes": ["The gradients are for atoms at rest. Vzz is the tensor's principal value of largest size. A coupling is the size of eQVzz/h, for the isotope's tabulated quadrupole moment Q (Stone, IAEA, INDC(NDS)-0833, 2021). A site's number counts its element's sites in the structure's order.", "The remaining notes are on the crystal's structure and ground state.", "The gap in r²SCAN+rVV10 is typically 20 to 30% too narrow, by our tests."], "caution": "Some of these results are doubtful; see the notes after them.", "structure": {"cell": {"a": 8.993, "b": 6.819, "c": 20.875, "beta": 107.3}, "sites": [["K", "4e", 0.1576, 0.0326, 0.3093], ["K", "4e", 0.252, 0.5098, 0.4918], ["La", "4e", 0.3385, 0.0235, 0.6507], ["P", "4e", 0.0429, 0.0103, 0.4557], ["P", "4e", 0.4253, 0.5176, 0.3324], ["S", "4e", 0.0359, 0.2352, 0.5992], ["S", "4e", 0.0634, 0.749, 0.0963], ["S", "4e", 0.2103, 0.0066, 0.7634], ["S", "4e", 0.2745, 0.0319, 0.4945], ["S", "4e", 0.4118, 0.0667, 0.2177], ["S", "4e", 0.4295, 0.75, 0.3935], ["S", "4e", 0.472, 0.2233, 0.8922]], "relaxed_in": "r²SCAN+rVV10", "starting_structure": "a measured one from the Crystallography Open Database"}, "values": {"sites": {"K1": {"Vzz_1e21_V_per_m2": 1.23, "asymmetry": 0.37, "isotope": "39K", "quadrupole_coupling_size_MHz": 1.8, "highest_NQR_line_MHz": 0.919}, "K2": {"Vzz_1e21_V_per_m2": 1.25, "asymmetry": 0.38, "isotope": "39K", "quadrupole_coupling_size_MHz": 1.82, "highest_NQR_line_MHz": 0.929}, "La": {"Vzz_1e21_V_per_m2": -8.51, "asymmetry": 0.75, "Vzz_axis": "at 31° to its shortest bond (to S)", "isotope": "139La", "quadrupole_coupling_size_MHz": 42.4, "highest_NQR_line_MHz": 8.54}, "P1": {"Vzz_1e21_V_per_m2": 1.15, "asymmetry": 0.76}, "P2": {"Vzz_1e21_V_per_m2": 1.21, "asymmetry": 1.0}, "S1": {"Vzz_1e21_V_per_m2": 17.5, "asymmetry": 0.12, "isotope": "33S", "quadrupole_coupling_size_MHz": 29.3, "highest_NQR_line_MHz": 14.7}, "S2": {"Vzz_1e21_V_per_m2": 17.5, "asymmetry": 0.15, "isotope": "33S", "quadrupole_coupling_size_MHz": 29.3, "highest_NQR_line_MHz": 14.7}, "S3": {"Vzz_1e21_V_per_m2": 17.5, "asymmetry": 0.13, "isotope": "33S", "quadrupole_coupling_size_MHz": 29.4, "highest_NQR_line_MHz": 14.8}, "S4": {"Vzz_1e21_V_per_m2": 17.8, "asymmetry": 0.24, "isotope": "33S", "quadrupole_coupling_size_MHz": 29.9, "highest_NQR_line_MHz": 15.1}, "S5": {"Vzz_1e21_V_per_m2": 16.8, "asymmetry": 0.19, "isotope": "33S", "quadrupole_coupling_size_MHz": 28.2, "highest_NQR_line_MHz": 14.2}, "S6": {"Vzz_1e21_V_per_m2": 17.7, "asymmetry": 0.13, "isotope": "33S", "quadrupole_coupling_size_MHz": 29.7, "highest_NQR_line_MHz": 14.9}, "S7": {"Vzz_1e21_V_per_m2": 18.4, "asymmetry": 0.14, "isotope": "33S", "quadrupole_coupling_size_MHz": 30.9, "highest_NQR_line_MHz": 15.5}}}, "ground_state": {"method": "r²SCAN+rVV10", "program": "dft", "energy_above_hull_meV_per_atom": 0, "magnetic_order": "none"}, "notes_on_the_results": {"notes": ["Where the asymmetry is near 1, Vzz's sign and axis say little.", "The remaining notes are on the crystal's structure and ground state.", "Learned potentials relaxed some other structures of this formula and put them higher, and DFT didn't calculate them, so one may still be lower."]}, "run_times": {"this_property": ["r²SCAN+rVV10 single point with electric field gradients (48 atoms, 40 k-points): 33 s on 16 vCPUs (AMD EPYC)."]}}